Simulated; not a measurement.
{"formula": "Li3NiAl2O6", "space_group": "P-1", "property": "relaxed structure and formation energy", "method": {"name": "r²SCAN+U (U = 2.4 eV on Ni)", "program": "dft", "known_error": "On oxides and halides with a U in our tests, it missed measured formation enthalpies by 0.03 eV per atom and volumes by 1% on average. Its competing phases and elements may have used any of our builds. Put on one zero, their energies agreed within 0.13 meV per atom in nine of ten, but about one magnetic run in fifty ended in another state."}, "notes": ["A learned potential took the relaxation's first steps, and DFT finished it. No distortion of lower symmetry was looked for, except any that an order of spins or orbitals brings, so the crystal may be unstable against one.", "The hull is built from a list of measured and predicted phases of these elements, in the same method. Most of those were relaxed by a learned potential and then loosely by DFT, which in a few left the potential's cell as it was.", "The energies of the metals with a U, and of O₂, F₂ and Cl₂, each have a shift that is fitted to measured formation enthalpies.", "A label such as Li1 counts that element's sites, in the structure's order.", "The formation energy is relative to bcc Li, Ni's fitted energy, fcc Al and O₂'s fitted energy.", "Our list of phases has no other structure of this formula, so none was compared.", "Its gap is called direct or indirect in the zone of the magnetic cell, which is twice as large as the crystal's primitive cell and folds its bands.", "In our tests on oxides, the gap in r²SCAN with a U missed measured ones by 0.5 eV on average, and was about as often too wide as too narrow.", "r²SCAN+U can choose the wrong magnetic order, or give one to a crystal that really has none."], "caution": "Some of these results are doubtful; see the notes after them.", "values": {"formation_energy_eV_per_atom": -2.529, "energy_above_hull_meV_per_atom": 2, "band_gap_eV": 0.99, "gap_is_direct": false, "least_direct_gap_eV": 1.17, "density_g_per_cm3": 3.91, "volume_Å3_per_atom": 8.12, "magnetic_order": "antiferromagnetic", "kind_of_order_is_decided_in_this_method": true, "net_moment_μB_per_formula_unit": 0.0, "dimensions_of_bonding": 3, "is_polar": false, "nearest_neighbours_Å": {"Al–O": 1.88, "Ni–O": 1.89, "Li–O": 2.04}, "neighbours": {"Li1": "6 O (2 at 2.08, 2 at 2.09 and 2 at 2.20 Å) [LiO₆ octahedron, angles 83 to 97°]", "Li2": "6 O at 2.04 to 2.14 Å [LiO₆ octahedron, angles 82 to 97°]", "Ni": "6 O (2 at 1.89, 2 at 1.91 and 2 at 2.08 Å) [NiO₆ octahedron, uneven bonds, angles 84 to 96°]", "Al": "6 O at 1.88 to 1.94 Å [AlO₆ octahedron, angles 85 to 95°]", "O1": "1 Al at 1.88 Å, 2 Ni at 1.89 and 2.08 Å and 3 Li (1 at 2.04, 1 at 2.09 and 1 at 2.10 Å)", "O2": "3 Al (1 at 1.90, 1 at 1.91 and 1 at 1.93 Å) and 3 Li (1 at 2.08, 1 at 2.09 and 1 at 2.14 Å)", "O3": "2 Al at 1.91 and 1.94 Å, 1 Ni at 1.91 Å and 3 Li (1 at 2.08, 1 at 2.09 and 1 at 2.20 Å)"}, "shortest_distances_of_other_pairs_Å": {"Li–Li": 2.76, "Ni–Al": 2.77, "Al–Al": 2.8, "Ni–Ni": 2.83, "Li–Al": 2.83, "Li–Ni": 2.85}, "lowest_mixture_of_other_formulas": [{"formula": "LiAlO2", "space_group": "R-3m", "share_of_atoms": 0.667, "formation_energy_eV_per_atom": -3.042, "structure_is_from": "the Materials Project"}, {"formula": "Li2NiO3", "space_group": "C2/m", "share_of_atoms": 0.25, "formation_energy_eV_per_atom": -1.604, "structure_is_from": "the Materials Project"}, {"formula": "NiO", "space_group": "Fm-3m", "share_of_atoms": 0.083, "formation_energy_eV_per_atom": -1.234, "structure_is_from": "the Materials Project"}], "energy_above_that_mixture_meV_per_atom": 2}, "structure": {"cell": {"a": 2.832, "b": 4.977, "c": 7.376, "alpha": 72.03, "beta": 80.35, "gamma": 89.36}, "sites": [["Li", "1a", 0, 0, 0], ["Li", "2i", 0.33, 0.0005, 0.3353], ["Ni", "1e", 0.5, 0.5, 0], ["Al", "2i", 0.1755, 0.5043, 0.6658], ["O", "2i", 0.1179, 0.7282, 0.8314], ["O", "2i", 0.2533, 0.2845, 0.4936], ["O", "2i", 0.395, 0.7122, 0.1782]], "relaxed_in": "r²SCAN+U (U = 2.4 eV on Ni)", "before_relaxation": {"source": "a guess, made by putting other elements into another crystal's structure, and relaxing or resizing it with learned potentials", "space_group": "P-1", "cell": {"a": 2.822, "b": 4.985, "c": 7.364, "alpha": 71.91, "beta": 80.38, "gamma": 89.74}, "sites": [["Li", "1a", 0, 0, 0], ["Li", "2i", 0.3264, 0.0006, 0.3367], ["Ni", "1e", 0.5, 0.5, 0], ["Al", "2i", 0.1752, 0.5029, 0.6662], ["O", "2i", 0.1213, 0.7273, 0.8313], ["O", "2i", 0.2514, 0.2845, 0.4937], ["O", "2i", 0.3969, 0.7131, 0.1776]]}}, "notes_on_the_results": {"notes": ["Through its 6 O, Li1 shares edges with 6 Li, 4 Ni and 2 Al, and corners with 6 Al. Through its 6 O, Li2 shares edges with 6 Li, 1 Ni and 5 Al, and corners with 3 Ni and 3 Al. Through its 6 O, Ni shares edges with 6 Li, 2 Ni and 4 Al, and corners with 6 Li. Through its 6 O, Al shares edges with 6 Li, 2 Ni and 4 Al, and corners with 6 Li.", "The relaxed crystal is itself among the listed phases, one built by analogy with a form of Li₃CoAl₂O₆.", "Occupations of the d shells' natural orbitals, out of 1 for each spin, with U = 2.4 eV on Ni: Ni, majority 1.00 × 3, 0.99, 0.59 and minority 1.00 × 3, 0.36, 0.25.", "The electrons with a U may settle in several states, and this is the lowest that a search found in this cell."]}, "run_times": {"relaxation_and_ground_state": ["The learned potential PET-OMat, first guess at the structure, which DFT may not use (12 atoms): 8 s on 4 vCPUs (Intel Xeon).", "r²SCAN+U single point, 7 runs (12 atoms): from 10 s (120 k-points, light settings) to 25 s (96 k-points, spin-polarised) on 4 vCPUs (Intel Xeon), summing to 1.9 min.", "r²SCAN+U single point, 17 runs (spin-polarised): from 6 s (12 atoms, 144 k-points, light settings) to 22 s (24 atoms, 240 k-points) on 16 vCPUs (Intel Xeon), summing to 2.8 min.", "r²SCAN+U search for the lowest filling of the orbitals, 3 runs (spin-polarised, light settings): from 14 s to 24 s (both of those: 12 atoms, 30 k-points) on 4 vCPUs (Intel Xeon), summing to 54 s.", "r²SCAN+U relaxation, 3 runs (12 atoms, spin-polarised): from 20 s (200 k-points, 8 steps) to 30 s (440 k-points, 2 steps) on 16 vCPUs (Intel Xeon), summing to 74 s.", "r²SCAN+U single point with band energies, 2 runs (24 atoms, 240 k-points, spin-polarised): 22 s (bands at 37 k-points) and 28 s (bands at 385 k-points) on 16 vCPUs.", "Together these used 90 vCPU-minutes."]}}